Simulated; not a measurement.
{"formula": "GeSi", "space_group": "F-43m", "property": "a dopant's or impurity's charge states, levels and formation energy", "of": {"defect": "Zn on Si's site"}, "series": ["Guests on Si's site in GeSi (F-43m)", "Zn on Si's site in different crystals"], "results": {"r²SCAN": {"method": {"name": "r²SCAN supercell at one k-point, searched from several starting structures in PBEsol, corrected for its size, and set against HSE06's band edges, with the energies of the states that are stable or nearly so from a larger supercell of 128 atoms at four k-points", "program": "VASP 6.6.1 for the supercells and the alignment of the band edges, and our DFT code for the host's permittivities, gap in HSE06 and competing phases, with our own scripts for the search, the relaxations and the size correction", "known_error": "As it's run here, against 16 measured levels of s and p elements on a site (12 in Si or Ge), this method was 0.09 eV off on average, or 7% of the gap (34% at worst), where guessing mid-gap is 31% off. That passed our mark. It gave no value for 2 more. The tests of the method as it's run here weren't blind: the calculation, and our rules for which values count, were refined after results on those cases had been seen, though nothing was fitted to them. Formation energies were checked only for 8 interstitial 3d metals in Si, and were 0.43 eV (16%) from measured ones on average, and mostly too low.", "formation_energies": "They are VASP's, all shifted by under 0.01 eV, which is our DFT code's difference from it on single points at a charge of −2, each with its own elements. That is because VASP's PAW files here are lighter."}, "values": {"host_band_gap_in_HSE06_eV": 1.09, "stable_charges": [0, -1, -2], "further_charges_may_be_stable": true, "transition_levels": [{"charges": "0/-1", "above_valence_band_eV": 0.23, "below_conduction_band_eV": 0.86, "kind": "probably a shallow acceptor"}, {"charges": "-1/-2", "above_valence_band_eV": 0.48, "below_conduction_band_eV": 0.62}], "formation_energy_with_fermi_level_at_valence_band_top_eV": {"0": 1.6, "-1": 1.83, "-2": 2.3}, "formation_energy_with_fermi_level_in_mid_gap_eV": 1.21, "growth_for_these_energies": {"favours_the_defect": "most", "chemical_potentials_from_elements_at_0_K_eV": {"Zn": 0.0, "Si": 0.0}, "in_equilibrium_with": ["the phases into which the crystal would decompose, in its place", "elemental Si", "elemental Zn"]}, "unpaired_electrons": {"0": 0, "-1": 1, "-2": 0}}, "bader_charges": {"method": "Bader's partition of r²SCAN's density in our DFT code, on VASP's structures and spins, in units of e. They are usually much smaller than formal charges.", "by_the_cell's_charge": {"0": {"guest": 0.21, "atom_that_it_replaces": 0.34, "nearest_neighbours": [{"element": "Ge", "count": 4, "mean_charge": -0.29, "in_the_perfect_crystal": -0.34}]}, "−1": {"guest": 0.21, "atom_that_it_replaces": 0.34, "nearest_neighbours": [{"element": "Ge", "count": 4, "mean_charge": -0.3, "in_the_perfect_crystal": -0.34}]}, "−2": {"guest": 0.22, "atom_that_it_replaces": 0.34, "nearest_neighbours": [{"element": "Ge", "count": 4, "mean_charge": -0.3, "in_the_perfect_crystal": -0.34}]}}}, "second_code": {"method": "Our DFT code repeated the stable states in r²SCAN as single points on VASP's structures and spins, with its own PAW files and its own energies of the elements. It then searched each for a lower electronic state, with the spin free and the atoms held. The structures, the band edges, any change in a larger supercell and any hydrogen-like estimate are taken from the first calculation, so those aren't checked.", "levels_above_valence_band": {"(0/−1)": {"VASP_eV": 0.23, "dft_eV": 0.23, "difference_as_percent_of_the_gap": -0.2}, "(−1/−2)": {"VASP_eV": 0.48, "dft_eV": 0.47, "difference_as_percent_of_the_gap": -0.2}}, "formation_energy_from_the_elements_in_mid_gap": {"VASP_eV": 1.21, "dft_eV": 1.21, "difference_as_percent": 0.3}, "search_by_charge": {"0": "It found no state more than 0.05 eV lower.", "−1": "It found no state more than 0.05 eV lower.", "−2": "It found no state more than 0.05 eV lower."}}}, "HSE06": {"method": {"name": "HSE06 supercell at one k-point, with the atoms relaxed from where r²SCAN left them after a search in PBEsol, and corrected for its size, with r²SCAN's changes of energy in a larger supercell of 128 atoms at four k-points", "program": "Our DFT code, after the semilocal runs in VASP 6.6.1, with our own scripts for the search, the relaxations and the size correction", "known_error": "As it's run here, against 18 measured levels of s and p elements on a site (13 in Si or Ge), this method was 0.08 eV off on average, or 9% of the gap (36% at worst), and mostly too high, where guessing mid-gap is 32% off. That passed our mark. The tests of the method as it's run here weren't blind: the calculation, and our rules for which values count, were refined after results on those cases had been seen, though nothing was fitted to them."}, "values": {"host_band_gap_eV": 1.09, "stable_charges": [0, -1, -2], "further_charges_may_be_stable": true, "transition_levels": [{"charges": "0/-1", "above_valence_band_eV": 0.31, "below_conduction_band_eV": 0.79, "doubt": "Its hole may be widely spread, which in so small a cell makes it too deep"}, {"charges": "-1/-2", "above_valence_band_eV": 0.59, "below_conduction_band_eV": 0.5, "doubt": "Its hole may be widely spread, which in so small a cell makes it too deep"}]}}, "DD-RSH-CAM": {"method": {"name": "DD-RSH-CAM supercell at one k-point, with the atoms relaxed from where r²SCAN left them after a search in PBEsol, and corrected for its size, with r²SCAN's changes of energy in a larger supercell of 128 atoms at four k-points", "program": "Our DFT code, after the semilocal runs in VASP 6.6.1, with our own scripts for the search, the relaxations and the size correction", "known_error": "As it's run here, against 16 measured levels of s and p elements on a site (13 in Si or Ge), this method was 0.10 eV off on average, or 10% of the gap (42% at worst), and mostly too high, where guessing mid-gap is 31% off. That passed our mark. It gave no value for 2 more. The tests of the method as it's run here weren't blind: the calculation, and our rules for which values count, were refined after results on those cases had been seen, though nothing was fitted to them."}, "values": {"host_band_gap_eV": 1.01, "stable_charges": [0, -1, -2], "further_charges_may_be_stable": true, "transition_levels": [{"charges": "0/-1", "above_valence_band_eV": 0.36, "below_conduction_band_eV": 0.65, "doubt": "Its hole may be widely spread, which in so small a cell makes it too deep"}, {"charges": "-1/-2", "above_valence_band_eV": 0.63, "below_conduction_band_eV": 0.37, "doubt": "Its hole may be widely spread, which in so small a cell makes it too deep"}]}}}, "agreement": "The functionals r²SCAN, HSE06 and DD-RSH-CAM agree that this defect can turn negative (an acceptor level), and that it is stable at a charge of 0, −1 and −2. A level counts here however deep it is, and needn't dope the crystal. Further charges may be stable in each. Of the levels that can be compared, (−1/−2) differs most: r²SCAN, HSE06 and DD-RSH-CAM put it 44%, 54% and 62% of the way up their gaps, and differ by 18% of the gap. These results aren't independent: the hybrids start from r²SCAN's structures and spins, or from each other's, and try no other charge, and r²SCAN takes HSE06's band edges.", "formation_energy_from_the_elements_in_mid_gap": {"about": "The guest comes from its element at 0 K, and any atom that it replaces returns to its own, so no compound limits their chemical potentials. The Fermi level is in the middle of HSE06's gap, and each method has its own lowest charge there. The elements have r²SCAN's structures and magnetic orders in each method, but for weak moments and moves worth under 0.05 eV, and any change that r²SCAN found in a larger supercell is added in each. Unless it's noted otherwise, the r²SCAN and rev-vdW-DF2 values are VASP's, shifted by our DFT code's difference from it on single points in r²SCAN. The HSE06 value comes from the same code and supercells as its levels, with no dispersion forces. The rev-vdW-DF2 value comes from single points in VASP on r²SCAN's structures and spins, at each charge within 0.5 eV of the lowest in r²SCAN. HSE06's and rev-vdW-DF2's formation energies haven't been checked against measurements. The charge in mid-gap is −2 in r²SCAN, −1 in HSE06, −2 in rev-vdW-DF2.", "r²SCAN": {"program": "VASP, shifted towards our DFT code", "charge": -2, "energy_eV": 1.21}, "HSE06": {"program": "our DFT code", "charge": -1, "energy_eV": 1.31, "by_charge_with_fermi_level_at_valence_band_top_eV": {"0": 1.55, "−1": 1.86, "−2": 2.45}}, "rev-vdW-DF2": {"program": "VASP, shifted towards our DFT code", "charge": -2, "energy_eV": 1.09}, "agreement": {"on_the_sign": "they agree", "spread_eV": 0.22, "spread_as_percent_of_the_mean_size": 18}}, "explaining_quantities": {"about": "These are for the first supercell, and the charges that came out stable, except those whose energy is only an estimate. Each functional relaxes from the last one's structure, and stops once it's predicted to gain under 8 meV more (16 in r²SCAN, after its first step), so distances may be a few hundredths of an Å off its own minimum, or still the last one's. One k-point can split bonds that should be equal, by as much as 6% for a soft centre in a narrow gap, and so a splitting of that size doesn't show a real distortion. A guest's move off its site may be false too. Orbitals are Kohn–Sham ones at the supercell's one k-point, which misses the band edges, and count from that functional's own valence-band top with no correction for the cell's charge, so they aren't transition levels. The nearest atoms needn't all be bonded.", "host_band_edges_on_r²SCAN's_structure_with_the_mean_potentials_aligned": {"r²SCAN": {"valence_band_top_eV": 0.0, "conduction_band_bottom_eV": 0.78}, "HSE06": {"valence_band_top_eV": -0.21, "conduction_band_bottom_eV": 0.89}}, "host_static_permittivity_in_r²SCAN_principal_values": [13.0, 13.0, 13.0], "r²SCAN": {"moments_and_shares": "within VASP's atomic spheres", "nearest_atoms_of_the_replaced_atom_Å": {"Ge": [2.4, 2.4, 2.41, 2.4]}, "by_charge": {"0": {"no_atom_moved_in_this_functional": true, "nearest_atoms_Å": {"Ge": [2.33, 2.34, 2.42, 2.44]}, "guest_off_its_site_Å": 0.01, "largest_move_of_a_host_atom_Å": 0.08, "the_cell's_moment_μB": 0, "highest_filled_orbital": {"eV": -0.32, "percent_on_the_guest": 14}, "lowest_empty_orbital": {"eV": 0.27, "percent_on_the_guest": 8}}, "-1": {"no_atom_moved_in_this_functional": true, "nearest_atoms_Å": {"Ge": [2.34, 2.34, 2.39, 2.39]}, "guest_off_its_site_Å": 0.02, "largest_move_of_a_host_atom_Å": 0.08, "the_cell's_moment_μB": 1, "moment_on_the_guest_μB": 0.06, "highest_filled_orbital": {"eV": 0.12, "percent_on_the_guest": 7}, "lowest_empty_orbital": {"eV": 0.34, "percent_on_the_guest": 10}}, "-2": {"no_atom_moved_in_this_functional": true, "nearest_atoms_Å": {"Ge": [2.34, 2.35, 2.35, 2.35]}, "guest_off_its_site_Å": 0.03, "largest_move_of_a_host_atom_Å": 0.08, "the_cell's_moment_μB": 0, "highest_filled_orbital": {"eV": 0.21, "percent_on_the_guest": 10}, "lowest_empty_orbital": {"eV": 1.27, "percent_on_the_guest": 0}}}}, "HSE06": {"moments_and_shares": "Hirshfeld's and Voronoi's, in our DFT code", "nearest_atoms_of_the_replaced_atom_Å": {"Ge": [2.4, 2.4, 2.41, 2.4]}, "by_charge": {"0": {"nearest_atoms_Å": {"Ge": [2.36, 2.36, 2.5, 2.51]}, "guest_off_its_site_Å": 0.04, "largest_move_of_a_host_atom_Å": 0.13, "the_cell's_moment_μB": 0, "highest_filled_orbital": {"eV": -0.33, "percent_on_the_guest": 14}, "lowest_empty_orbital": {"eV": 0.53, "percent_on_the_guest": 9}}, "-1": {"nearest_atoms_Å": {"Ge": [2.37, 2.37, 2.43, 2.43]}, "guest_off_its_site_Å": 0.01, "largest_move_of_a_host_atom_Å": 0.05, "the_cell's_moment_μB": 1, "moment_on_the_guest_μB": 0.12, "highest_filled_orbital": {"eV": 0.07, "percent_on_the_guest": 7}, "lowest_empty_orbital": {"eV": 0.65, "percent_on_the_guest": 11}}, "-2": {"nearest_atoms_Å": {"Ge": [2.37, 2.37, 2.37, 2.37]}, "guest_off_its_site_Å": 0.03, "largest_move_of_a_host_atom_Å": 0.06, "the_cell's_moment_μB": 0, "highest_filled_orbital": {"eV": 0.17, "percent_on_the_guest": 9}, "lowest_empty_orbital": {"eV": 1.61, "percent_on_the_guest": 0}}}}, "DD-RSH-CAM": {"moments_and_shares": "Hirshfeld's and Voronoi's, in our DFT code", "nearest_atoms_of_the_replaced_atom_Å": {"Ge": [2.4, 2.4, 2.41, 2.4]}, "by_charge": {"0": {"nearest_atoms_Å": {"Ge": [2.37, 2.37, 2.51, 2.51]}, "guest_off_its_site_Å": 0.02, "largest_move_of_a_host_atom_Å": 0.14, "the_cell's_moment_μB": 0, "highest_filled_orbital": {"eV": -0.28, "percent_on_the_guest": 14}, "lowest_empty_orbital": {"eV": 0.58, "percent_on_the_guest": 9}}, "-1": {"nearest_atoms_Å": {"Ge": [2.38, 2.38, 2.44, 2.44]}, "guest_off_its_site_Å": 0.02, "largest_move_of_a_host_atom_Å": 0.06, "the_cell's_moment_μB": 1, "moment_on_the_guest_μB": 0.11, "highest_filled_orbital": {"eV": 0.11, "percent_on_the_guest": 7}, "lowest_empty_orbital": {"eV": 0.69, "percent_on_the_guest": 10}}, "-2": {"nearest_atoms_Å": {"Ge": [2.38, 2.38, 2.39, 2.39]}, "guest_off_its_site_Å": 0.04, "largest_move_of_a_host_atom_Å": 0.05, "the_cell's_moment_μB": 0, "highest_filled_orbital": {"eV": 0.21, "percent_on_the_guest": 9}, "lowest_empty_orbital": {"eV": 1.5, "percent_on_the_guest": 0}}}}}, "structure": {"host": {"relaxed_in": "r²SCAN", "relaxed_by": "our DFT code", "cell": {"a": 5.547}, "sites": [["Ge", "4a", 0, 0, 0], ["Si", "4c", 0.25, 0.25, 0.25]], "starting_structure": "a calculated one from the Materials Project"}, "defect_in_r²SCAN": {"supercell_vectors_Å": [[-8.32, 0.0, 8.32], [0.0, 8.32, 8.32], [-8.32, 8.32, 0.0]], "the_16_nearest_atoms_from_the_guest_by_charge_Å": {"0": [["Ge", -1.34, -1.34, -1.36], ["Ge", 1.36, -1.33, 1.36], ["Ge", -1.36, 1.45, 1.38], ["Ge", 1.39, 1.46, -1.37], ["Si", -2.74, -0.01, 2.75], ["Si", 2.75, -0.01, -2.74], ["Si", -2.75, -0.05, -2.75], ["Si", -2.75, -2.77, -0.03], ["Si", 0.04, -2.76, 2.76], ["Si", 2.77, -0.04, 2.76], ["Si", 2.76, -2.77, 0.04], ["Si", -0.03, -2.78, -2.76], ["Si", -2.77, 2.78, 0.01], ["Si", 0.01, 2.78, -2.78], ["Si", 0.01, 2.78, 2.79], ["Si", 2.79, 2.78, 0.01]], "-1": [["Ge", -1.34, -1.37, -1.34], ["Ge", 1.34, -1.37, 1.35], ["Ge", -1.37, 1.38, 1.38], ["Ge", 1.38, 1.38, -1.37], ["Si", -2.75, -0.07, -2.75], ["Si", 2.76, -0.07, 2.76], ["Si", 0.03, 2.75, -2.77], ["Si", -2.77, 2.75, 0.03], ["Si", 2.76, -0.02, -2.76], ["Si", -2.76, -0.02, 2.76], ["Si", 2.78, 2.75, -0.02], ["Si", -0.02, 2.75, 2.78], ["Si", 2.76, -2.78, 0.04], ["Si", 0.04, -2.78, 2.76], ["Si", -2.75, -2.79, -0.03], ["Si", -0.03, -2.79, -2.75]], "-2": [["Ge", 1.38, 1.31, -1.36], ["Ge", -1.37, 1.31, 1.38], ["Ge", -1.34, -1.4, -1.33], ["Ge", 1.34, -1.38, 1.35], ["Si", 0.05, 2.73, -2.75], ["Si", -2.75, -0.08, -2.73], ["Si", -2.76, 2.73, 0.06], ["Si", 2.76, 2.73, -0.03], ["Si", -0.05, 2.73, 2.77], ["Si", 2.75, -0.08, 2.76], ["Si", -0.03, -2.79, -2.75], ["Si", 2.76, -2.78, 0.05], ["Si", 2.78, 0.0, -2.77], ["Si", 0.03, -2.78, 2.77], ["Si", -2.76, -2.79, -0.02], ["Si", -2.77, 0.0, 2.78]]}}}, "notes": {"on all the methods": ["Charges from 0 to −2 were calculated, in a supercell of 54 atoms whose images lie 11.8 Å apart. There, at one mean-value k-point, away from Γ, VASP relaxed 21 defect structures with PBEsol, and then, with r²SCAN, the best at each charge that the defect held. A relaxation stops, often at its first step in the second functional, once it is predicted to gain under 4 meV more in the first or 8 meV in the second (16 after its first step), and that gain is counted. One that runs out of steps may have up to 50 meV left. The size correction (after Kumagai and Oba) uses a static permittivity of 13.0. Of the structures in PBEsol, 12 began from random distortions, at charges of 0, −1 and −2. Where PBEsol left other forms near the best there, the lowest few were relaxed in r²SCAN too. That stage found no clearly lower state that is counted.", "No run was made at a positive charge, since the search stops where PBEsol shows no level of the defect's own for more holes, so such a state isn't ruled out.", "This Zn has no valence electron left to give once the defect's charge is −2, so at 0 the further holes are on the host's atoms.", "Only the nearest neighbours are listed, so longer bonds may be left out.", "Every value leaves out spin–orbit coupling, which in r²SCAN narrows the host's gap by 0.06 eV (7%).", "The host was relaxed with its symmetry kept. On a coarser k-mesh that both codes took, VASP's gap with the supercell's PAW files differs from our DFT code's in HSE06 by +0.009 eV (+0.9%), and in DD-RSH-CAM by +0.058 eV (+5.8%). The conduction-band bottom is set by our DFT code's gap, so depths below it from VASP's cells would change by as much against VASP's own.", "DD-RSH-CAM's share of exact exchange comes from the electronic permittivity in r²SCAN, and wasn't made self-consistent. Fitted to the screening in the random-phase approximation on r²SCAN's bands, its inverse range is 1.22 Å⁻¹.", "The search can still miss a lower structure. In 91 settled defects of a random sample, twelve further random starting structures at each charge that they held lowered the least energy at some Fermi level by over 0.1 eV in 11, in r²SCAN's first supercell. The median of those falls was 0.4 eV (17% of the gap), and the largest 1.9 eV. Counting unstable charges too, 27 of 424 states fell by over 0.1 eV. This record's values include no such further random structures.", "To scale any error here, 0.1 eV is 9.1% of this crystal's gap in HSE06. The tests and other runs of ours that the methods' notes cite mostly used earlier builds of the programs."], "on r²SCAN": ["Aligned by the mean electrostatic potential, HSE06's valence-band top lies 0.21 eV below r²SCAN's, and its conduction-band bottom 0.11 eV above r²SCAN's, whose gap is 0.78 eV with the supercell's settings. Unless it is said below, a deep level stays put while those edges move, so its depth changes by that edge's shift.", "With r²SCAN, VASP also relaxed the states that are stable or nearly so in a larger supercell, of 128 atoms whose images lie 15.7 Å apart, and corrected them likewise. That changed their energies by +0.16 eV at 0, +0.08 eV at −1 and −0.04 eV at −2. In that cell they and the perfect crystal were last relaxed with four k-points in place of one, which by itself changed their energies by up to 0.01 eV, except that a state with a trapped or a widely spread carrier kept one, and takes that change from a state without it. The results include those changes, while the structures and the relaxation that follows a capture are the first cell's. Any other charge takes the change of the nearest one that was repeated. Counting from the valence-band top, the first cell alone gave (0/−1) at 0.31 eV; (−1/−2) at 0.60 eV. A still larger cell might move (−1/−2) by up to as much again, either way.", "At a charge of 0 and −1 the hole has a wide orbital made of the band's own states, so that hole's energy is counted from the valence-band top, and moves with it from r²SCAN to HSE06.", "At a charge of −2, it has 4 Ge at 2.35 Å, where Si had 4 Ge at 2.40 Å. At a charge of −1, with one unpaired electron and 47% of the atoms' spin on three Ge and one Zn, it has 4 Ge at 2.34 to 2.39 Å, where Si had 4 Ge at 2.40 Å. At a charge of 0, it has 4 Ge at 2.33 to 2.44 Å, where Si had 4 Ge at 2.40 Å.", "These energies put the crystal 14 meV per atom above its competing phases of other formulas, which is within the functional's error, so it is taken as level with them, which narrows the chemical potentials' range or fixes them.", "The following capture's numbers are only for information, and aren't settled, since a carrier has a wide orbital, which so small a cell confines. At a charge of −1 the defect can capture an electron from the conduction-band bottom, which frees 0.62 eV. The atoms then move, by 1.0 amu^½ Å in mass-weighted distance, and give 0.08 eV to phonons, so the emission peaks at 0.54 eV. They relax too little within the cell for the phonons' energy to be told from noise, but by a classical estimate the band is 0.15 eV wide at half its height at 300 K. As it came, that energy is 40 meV, for a Huang–Rhys factor of 2.1, which is only for information. The two states' parabolas cross 0.87 eV up, which is the classical barrier to capture without light. Any error in HSE06's gap passes into these energies.", "The level (0/−1) is probably shallow, since nearly all of its depth is the correction for the cell's size.", "The chemical potentials rest on energies at 0 K in r²SCAN, by our DFT code, of the elements, the host and any competing phases, each relaxed within its symmetry and searched for lower magnetic states in small cells. Those phases were picked from lists of known and predicted crystals by earlier calculations and learned potentials' estimates, so one may have been missed. Unmeasured cells that seem to be only the host with a little of the guest weren't counted."], "on HSE06": ["Our DFT code then relaxed the perfect cell and four of the defect's structures in HSE06, on the same lattice. The perfect cell's atoms hardly moved. The valence-band top is the perfect cell's highest level, moved by HSE06's step from its k-point to the true top, and the gap of 1.1 eV is HSE06's by our DFT code.", "A carrier is widely spread in the hybrid. In so small a cell such a hole's exchange with itself and the size correction tend to make its level too deep, and it may really be shallow.", "At each structure's end our DFT code searched for a lower electronic state, with the net spin free. The atoms were held in that search, so it can miss a state that is lower only once they have moved. For the states that count it found none more than 0.03 eV lower.", "With r²SCAN, VASP also relaxed the states that are stable or nearly so in a larger supercell, of 128 atoms whose images lie 15.7 Å apart, and corrected them likewise. That changed their energies by +0.16 eV at 0, +0.08 eV at −1 and −0.04 eV at −2. In that cell they and the perfect crystal were last relaxed with four k-points in place of one, which by itself changed their energies by up to 0.01 eV, except that a state with a trapped or a widely spread carrier kept one, and takes that change from a state without it. HSE06 wasn't run in that cell, and its energies at those charges are given the same changes. A still larger cell might move a level by up to as much again, either way. Any other charge takes the change of the nearest one that was repeated.", "As the Fermi level rises through the gap, the defect's charge goes from 0 to −1, then −2. (0/−1) lies 0.31 eV above the valence-band top and 0.79 eV below the conduction-band bottom. (−1/−2) lies 0.59 eV above the valence-band top and 0.50 eV below the conduction-band bottom. No positive state was found to be stable in the gap.", "Counting from the valence-band top, the study from r²SCAN's energies, in the same gap, has (0/−1) at 0.23 eV; (−1/−2) at 0.48 eV.", "At a charge of −2, it has 4 Ge at 2.37 Å, where Si had 4 Ge at 2.40 Å. At a charge of −1, with one unpaired electron and 50% of the atoms' spin on three Ge and one Zn, it has 4 Ge at 2.37 to 2.43 Å, where Si had 4 Ge at 2.40 Å. At a charge of 0, it has 4 Ge at 2.36 to 2.51 Å, where Si had 4 Ge at 2.40 Å.", "The defect's own relaxation in HSE06 gained 0.05 eV at 0, 0.04 eV at −1 and 0.01 eV at −2. At a charge of 0 a carrier has a wide orbital, which in so small a cell gains up to 0.11 eV too much by exchange with itself, so it may be bound that much less.", "The following capture's numbers are only for information, and aren't settled, since a carrier has a wide orbital, which so small a cell confines. At a charge of −2 the defect can capture a hole from the valence-band top, which frees 0.59 eV. The atoms then move, by 1.3 amu^½ Å in mass-weighted distance, and give 0.11 eV to phonons, so the emission peaks at 0.48 eV. By the forces that set off that motion, the phonons' mean energy is 35 meV, and so the Huang–Rhys factor is 3.2. That makes the band 0.15 eV wide at half its height in the cold, and 0.19 eV at 300 K. The two states' parabolas cross 0.51 eV up, which is the classical barrier to capture without light. Any error in HSE06's gap passes into these energies."], "on DD-RSH-CAM": ["Our DFT code then relaxed the perfect cell and four of the defect's structures in DD-RSH-CAM, on the same lattice. The perfect cell's atoms hardly moved. The valence-band top is the perfect cell's highest level, moved by DD-RSH-CAM's step from its k-point to the true top, and the gap of 1.0 eV is DD-RSH-CAM's by our DFT code. DD-RSH-CAM's share of exact exchange falls from 100% at short range to 8% at long range, which is the inverse of the crystal's electronic permittivity, and is half way between at 0.4 Å.", "A carrier is widely spread in the hybrid. In so small a cell such a hole's exchange with itself and the size correction tend to make its level too deep, and it may really be shallow.", "At each structure's end our DFT code searched for a lower electronic state, with the net spin free. The atoms were held in that search, so it can miss a state that is lower only once they have moved. For the states that count it found none more than 0.03 eV lower.", "With r²SCAN, VASP also relaxed the states that are stable or nearly so in a larger supercell, of 128 atoms whose images lie 15.7 Å apart, and corrected them likewise. That changed their energies by +0.16 eV at 0, +0.08 eV at −1 and −0.04 eV at −2. In that cell they and the perfect crystal were last relaxed with four k-points in place of one, which by itself changed their energies by up to 0.01 eV, except that a state with a trapped or a widely spread carrier kept one, and takes that change from a state without it. DD-RSH-CAM wasn't run in that cell, and its energies at those charges are given the same changes. A still larger cell might move a level by up to as much again, either way. Any other charge takes the change of the nearest one that was repeated.", "As the Fermi level rises through the gap, the defect's charge goes from 0 to −1, then −2. (0/−1) lies 0.36 eV above the valence-band top and 0.65 eV below the conduction-band bottom. (−1/−2) lies 0.63 eV above the valence-band top and 0.37 eV below the conduction-band bottom. No positive state was found to be stable in the gap.", "Counting from the valence-band top, the study from r²SCAN's energies, in HSE06's gap of 1.1 eV, has (0/−1) at 0.23 eV; (−1/−2) at 0.48 eV. That puts (0/−1) 0.87 eV and (−1/−2) 0.62 eV below HSE06's conduction-band bottom.", "At a charge of −2, it has 4 Ge at 2.38 Å, where Si had 4 Ge at 2.40 Å. At a charge of −1, with one unpaired electron and 49% of the atoms' spin on three Ge and one Zn, it has 4 Ge at 2.38 to 2.44 Å, where Si had 4 Ge at 2.40 Å. At a charge of 0, it has 4 Ge at 2.37 to 2.51 Å, where Si had 4 Ge at 2.40 Å.", "The defect's own relaxation in DD-RSH-CAM gained 0.06 eV at 0, 0.05 eV at −1 and 0.03 eV at −2. At a charge of 0 a carrier has a wide orbital, which in so small a cell gains up to 0.14 eV too much by exchange with itself, so it may be bound that much less.", "The following capture's numbers are only for information, and aren't settled, since a carrier has a wide orbital, which so small a cell confines. At a charge of −2 the defect can capture a hole from the valence-band top, which frees 0.63 eV. The atoms then move, by 1.2 amu^½ Å in mass-weighted distance, and give 0.10 eV to phonons, so the emission peaks at 0.53 eV. By the forces that set off that motion, the phonons' mean energy is 35 meV, and so the Huang–Rhys factor is 2.9. That makes the band 0.14 eV wide at half its height in the cold, and 0.18 eV at 300 K. The two states' parabolas cross 0.70 eV up, which is the classical barrier to capture without light. Any error in DD-RSH-CAM's gap passes into these energies."]}, "run_times": ["HSE06 single point, with a search for lower states, in our DFT code (54 atoms): 113 s on 8 vCPUs (AMD EPYC).", "HSE06 relaxation, with a search for lower states, in our DFT code (54 atoms): 66 s on 8 vCPUs (AMD EPYC).", "HSE06 band edges of the host in our DFT code (2 atoms): 5 s on 16 vCPUs (AMD EPYC).", "HSE06 relaxation, with a search for lower states, in our DFT code (54 atoms): 12 s on one H100.", "HSE06 relaxation, with a search for lower states, in our DFT code, 3 runs (54 atoms): 11 to 27 s each on one H200.", "DD-RSH-CAM single point, with a search for lower states, in our DFT code (54 atoms): 104 s on 8 vCPUs (AMD EPYC).", "DD-RSH-CAM relaxation, with a search for lower states, in our DFT code (54 atoms): 64 s on 8 vCPUs (AMD EPYC).", "DD-RSH-CAM band edges of the host in our DFT code (2 atoms): 7 s on 16 vCPUs (AMD EPYC).", "DD-RSH-CAM relaxation, with a search for lower states, in our DFT code, 4 runs (54 atoms): 22 to 34 s each on one H200.", "HSE06 single point, with a search for lower states, in our DFT code (54 atoms): 18 s on one H200.", "DD-RSH-CAM single point, with a search for lower states, in our DFT code (54 atoms): 21 s on one H200.", "HSE06 single point of a reference in our DFT code, 2 runs (2 atoms): 7 to 15 s each on 8 vCPUs (AMD EPYC).", "r²SCAN single point, with a search for lower states, in our DFT code, 4 runs (54 atoms): 35 to 91 s each on 8 vCPUs (AMD EPYC, Intel Xeon).", "r²SCAN single point of a reference in our DFT code, 2 runs (2 atoms): 2 to 3 s each on 8 vCPUs (AMD EPYC)."]}